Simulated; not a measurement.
{"formula": "Ca4Ni3Ga", "space_group": "Pmm2", "property": "relaxed structure and formation energy", "method": {"name": "r²SCAN", "program": "dft", "known_error": "On alloys and other crystals with few anions or none in our tests, it missed measured formation enthalpies by 0.05 eV per atom and volumes by 1.5% on average. Its competing phases and elements may have used any of our builds. Put on one zero, their energies agreed within 0.13 meV per atom in nine of ten, but about one magnetic run in fifty ended in another state."}, "notes": ["A learned potential took the relaxation's first steps, and DFT finished it. No distortion of lower symmetry was looked for, except any that an order of spins or orbitals brings, so the crystal may be unstable against one.", "The hull is built from a list of measured and predicted phases of these elements, in the same method. Most of those were relaxed by a learned potential and then loosely by DFT, which in a few left the potential's cell as it was.", "In our tests the cohesive energies of 22 transition metals missed by 0.4 eV per atom on average, and a compound carries its elements' errors in proportion.", "The states at the Fermi level are averaged over about 0.1 eV.", "A label such as Ca1 counts that element's sites, in the structure's order.", "The formation energy is relative to fcc Ca, ferromagnetic fcc Ni and α-Ga.", "Our list of phases has no other structure of this formula, so none was compared."], "values": {"formation_energy_eV_per_atom": -0.187, "energy_above_hull_meV_per_atom": 56, "cohesive_energy_eV_per_atom": 3.33, "band_gap_eV": 0.0, "states_at_fermi_level_per_eV_per_atom": 0.6, "unenhanced_sommerfeld_coefficient_mJ_per_K2_per_mol_of_atoms": 1.42, "density_g_per_cm3": 3.66, "volume_Å3_per_atom": 23.03, "magnetic_order": "none", "dimensions_of_bonding": 3, "is_polar": true, "nearest_neighbours_Å": {"Ni–Ni": 2.25, "Ni–Ga": 2.33, "Ca–Ni": 2.85, "Ca–Ga": 3.05}, "neighbours": {"Ca1": "3 Ni (2 at 3.00 and 1 at 3.23 Å), 4 Ga at 3.14 Å and 6 Ca at 3.76 Å", "Ca2": "7 Ni (2 at 2.87, 4 at 3.13 and 1 at 3.17 Å) and 6 Ca (2 at 3.50 and 4 at 3.65 Å)", "Ca3": "2 Ga at 3.05 Å, 5 Ni (1 at 3.09 and 4 at 3.16 Å) and 6 Ca (4 at 3.65 and 2 at 3.76 Å)", "Ca4": "6 Ni (2 at 2.85 and 4 at 3.13 Å), 1 Ga at 3.28 Å and 6 Ca (2 at 3.50 and 4 at 3.76 Å)", "Ni1 and Ni3": "2 Ni at 2.25 Å (132° apart) and 7 Ca at 2.85 to 3.23 Å", "Ni2": "2 Ga at 2.33 Å (124° apart) and 7 Ca (2 at 3.00, 4 at 3.16 and 1 at 3.17 Å)", "Ga": "2 Ni at 2.33 Å (124° apart) and 7 Ca (2 at 3.05, 4 at 3.14 and 1 at 3.28 Å)"}, "lowest_mixture_of_other_formulas": [{"formula": "Ca2Ni2Ga", "space_group": "C2/c", "share_of_atoms": 0.537, "formation_energy_eV_per_atom": -0.335, "structure_is_by_analogy": true}, {"formula": "Ca3Ni2", "space_group": "C2/m", "share_of_atoms": 0.401, "formation_energy_eV_per_atom": -0.102, "structure_is_from": "our own calculations"}, {"formula": "Ca28Ga11", "space_group": "Imm2", "share_of_atoms": 0.062, "formation_energy_eV_per_atom": -0.362, "structure_is_from": "the Materials Project"}], "energy_above_that_mixture_meV_per_atom": 56}, "structure": {"cell": {"a": 4.115, "b": 4.313, "c": 10.38}, "sites": [["Ca", "1a", 0, 0, 0], ["Ca", "1b", 0, 0.5, 0.4935], ["Ca", "1c", 0.5, 0, 0.6971], ["Ca", "1d", 0.5, 0.5, 0.2204], ["Ni", "1a", 0, 0, 0.3116], ["Ni", "1b", 0, 0.5, 0.7989], ["Ni", "1c", 0.5, 0, 0.3999], ["Ga", "1d", 0.5, 0.5, 0.9045]], "relaxed_in": "r²SCAN", "before_relaxation": {"source": "a calculated one from the Alexandria database", "space_group": "Pmm2", "cell": {"a": 4.068, "b": 4.334, "c": 10.569}, "sites": [["Ca", "1a", 0, 0, 0], ["Ca", "1b", 0, 0.5, 0.4895], ["Ca", "1c", 0.5, 0, 0.6958], ["Ca", "1d", 0.5, 0.5, 0.2192], ["Ni", "1a", 0, 0, 0.3026], ["Ni", "1b", 0, 0.5, 0.7908], ["Ni", "1c", 0.5, 0, 0.4035], ["Ga", "1d", 0.5, 0.5, 0.9059]]}}, "notes_on_the_results": {"notes": ["No lower state came from starting with parallel or opposed spins. The first, coarse run had moments, which died in the relaxation."]}, "run_times": {"relaxation_and_ground_state": ["The learned potential PET-OMat, first guess at the structure, which DFT may not use (8 atoms): 10 s on 4 vCPUs (AMD EPYC).", "r²SCAN single point, 9 runs (8 atoms): from 11 s (192 k-points, light settings) to 37 s (192 k-points, spin-polarised, light settings) on 4 vCPUs, summing to 3.7 min.", "r²SCAN single point, 4 runs (16 atoms, spin-polarised, light settings): from 20 s (96 k-points) to 73 s (98 k-points) on 16 vCPUs, summing to 2.3 min.", "r²SCAN relaxation, 2 runs (8 atoms, 210 k-points, spin-polarised, 5 steps): 30 to 33 s each on 16 vCPUs (AMD EPYC).", "r²SCAN single point with band energies (8 atoms, 252 k-points, bands at 240 k-points): 13 s on 16 vCPUs (AMD EPYC).", "Together these used 72 vCPU-minutes."]}}